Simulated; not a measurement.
{"formula": "Ca2Al3Si3O13", "space_group": "P2_1/m", "property": "magnetic ground state among collinear orders", "method": {"name": "r²SCAN", "program": "dft", "known_error": "On insulators without a U in our tests, it told rightly whether a magnet has a net moment or is an antiferromagnet in 124 of 135, missed measured ordered moments by 0.4 μB on average, and gave an order to 9 of 22 that really have none. Its competing phases and elements may have used any of our builds. Put on one zero, their energies agreed within 0.13 meV per atom in nine of ten, but about one magnetic run in fifty ended in another state."}, "notes": ["The moments are spins alone, and a site's is that within a sphere whose radius is about 0.4 of its atom's shortest bond.", "A label such as O6 counts that element's sites, in the structure's order.", "Where the moments lie on non-metals, the gap in r²SCAN can be far narrower than a hybrid functional's."], "caution": "Some of these results are doubtful; see the notes after them.", "structure": {"cell": {"a": 8.788, "b": 5.598, "c": 10.064, "beta": 114.48}, "sites": [["Ca", "2e", 0.1103, 0.25, 0.3604], ["Ca", "2e", 0.6602, 0.25, 0.0731], ["Al", "2a", 0, 0, 0], ["Al", "2d", 0.5, 0, 0.5], ["Al", "2e", 0.4362, 0.25, 0.7279], ["Si", "2e", 0.0828, 0.25, 0.7642], ["Si", "2e", 0.3679, 0.25, 0.1809], ["Si", "2e", 0.7901, 0.25, 0.4449], ["O", "2e", 0.1669, 0.25, 0.0805], ["O", "2e", 0.2779, 0.25, 0.8], ["O", "2e", 0.3923, 0.25, 0.353], ["O", "2e", 0.5678, 0.25, 0.6278], ["O", "2e", 0.8314, 0.25, 0.3073], ["O", "2e", 0.8498, 0.25, 0.958], ["O", "2e", 0.9749, 0.25, 0.5857], ["O", "4f", 0.0196, 0.02, 0.8261], ["O", "4f", 0.3085, 0.5053, 0.547], ["O", "4f", 0.4586, 0.0149, 0.148]], "relaxed_in": "r²SCAN", "starting_structure": "a calculated one from the Alexandria database"}, "values": {"magnetic_order": "ferromagnetic", "kind_of_order_is_decided_in_this_method": false, "net_moment_μB_per_formula_unit": 1.0, "magnetisation_T": 0.052, "site_moments_μB": {"O6": 0.65, "O8": 0.08}, "list_of_orders": [{"order": "parallel spins", "energy_meV_per_magnetic_atom": 0}, {"order": "spins opposed in none of the O6–O6 pairs at 3.70 Å, none at 7.12 Å and all at 9.15 Å", "energy_meV_per_magnetic_atom": 0.0}, {"order": "spins opposed in none of the O6–O6 pairs at 3.70 Å, all at 7.12 Å and all at 9.15 Å", "energy_meV_per_magnetic_atom": 0.0}, {"order": "spins opposed in none of the O6–O6 pairs at 3.70 Å, all at 7.12 Å and none at 9.15 Å", "energy_meV_per_magnetic_atom": 0.1}, {"order": "spins opposed in all of the O6–O6 pairs at 3.70 Å, none at 7.12 Å and none at 9.15 Å", "energy_meV_per_magnetic_atom": 3.6}]}, "ground_state": {"method": "r²SCAN", "program": "dft", "energy_above_hull_meV_per_atom": 68}, "notes_on_the_results": {"notes": ["By their coarse meshes of k-points, the list's energies can be several meV off.", "The magnetic order is undecided, since the lowest states are too close to rank with confidence. One of them has opposed spins and no net moment, and the values are for another.", "This is the lowest state found from ten collinear starts. The list's distances and energies, per magnetic atom, are from rougher runs with fewer k-points, on the structure relaxed from parallel spins. With the full k-points, and relaxed only where that promised a gain, the best other state lies within 0.1 meV per magnetic atom of it. In the rougher runs, an opposed order at +0.4 meV per magnetic atom has a gap in r²SCAN that is 0.27 eV wider than parallel spins'. The list leaves out further states, from +0.4 up. The atoms that count as magnetic here are 8% of the O."]}}